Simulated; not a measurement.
{"step": "AlI3* → AlI2* + I*", "covered_by": "(Cp)*, 6 in the cell, or 3.7 a nm²", "abbreviations": {"Cp": "cyclopentadienyl, C5H5"}, "face": "NiAl(110)", "about": "Part of a network of reactions for the thermal atomic layer deposition of NiAl on itself. The slab was cut from the crystal at rev-vdW-DF2's lattice (a = 2.881 Å), and is 6.2 Å thick, with its lowest 50% of atoms held and Al and Ni outermost. In rev-vdW-DF2 it had the lowest surface energy of 8 endings of 5 low-index faces that aren't polar, each in its smallest cell, at chemical potentials midway between those of the film's equilibria with its two neighbouring solids. In rev-vdW-DF2's tests of this slab with Cl, CO and an adatom, a finer k-mesh than the energies' moved an energy of adsorption by up to 0.02 eV (1.2%), a wider cell (where the site was the same) by 0.01 eV (1.1%), and more held layers by 0.04 eV (2.9%), where the percentages are of those energies' mean size.", "method": "Plane-wave PAW DFT in our DFT code. rev-vdW-DF2 made the structures and vibrations, from starts that learned potentials proposed, and r²SCAN+rVV10, optB88-vdW and RPBE are single points on those structures. optB88-vdW is close kin to rev-vdW-DF2, so their agreement shows little. RPBE has no dispersion, so it binds large fragments too weakly, to the slab and to each other. A star marks what is adsorbed. Energies are electronic, with no zero-point energy unless they say so. PET-MAD ran with D3 dispersion. The slab is Al56Ni56, with its lowest 56 atoms held, in a cell of 1.64 nm² by 25 Å, with a dipole correction. Its k-mesh is 2×2 shifted for structures and 3×3 for energies, which are extrapolated from a Gaussian smearing of 0.2 eV. Each energy had a search for lower electronic states. rev-vdW-DF2's also tested for a magnet, and the other methods have spin only where it found one. In a bond or a structure the slab's atoms are marked (s) and the layer's (l), and z is from the slab's highest atom under the layer alone. Atoms count as bonded within 1.22 times the sum of their covalent radii plus 0.1 Å, and hollows of different stacking aren't told apart. Wavenumbers are with the slab held still, so by the reduced mass the stretch of a bond to one of its atoms is too low, by up to about half where that atom is much the lighter. The layer is held still too, so the stretch of a heavy atom's bond to one of its light atoms can be several times too low. The layer's copies are spectators, and whatever the equation names is added to them. Every structure has that same count, which stay whole on the slab but are arranged anew, and its energy is taken against the layer alone, as its own search arranged it, which needn't be the lowest way. What is added can squeeze the spectators into the rest of a small cell, which can cost more than on a wide face at this coverage. Only a metal atom that is added, bare or in a complex, may bond to spectators, and not if one of its ligands is their like. Any other bond to one counts as another species, and so as another step. Whether such a layer would form, or last at a process's temperature, isn't tested here. Each reactant and product is at its lowest found, in a cell of its own with the whole layer. But AlI3* was sought by landing the free molecule, so a lower form may lie behind a barrier. A path may pass through such a form, and the values still count from the given one.", "the_layer_alone_in_rev-vdW-DF2": {"copies_by_their_bonds": {"C to 1 Al (×2); C to 1 Ni": 3, "C to 1 Al; C to 1 Ni": 2, "C to 1 Al (×2); C to 1 Al and 1 Ni": 1}}, "search": "The learned potential PET-MAD began 36 scans and 80 guesses with the bonds half made, tried tops in 128 further arrangements of the spectators, and refined the lowest. DFT tried 2 of its lowest paths, and a lower one may exist. Moves between sites, of the spectators too, are taken to be faster than the step.", "known_errors": ["Against 15 barriers of small molecules on Ru, Rh, Ir and NiAl, derived from measurements (three are those of functionals that match molecular beams, one of them RPBE), the mean absolute error was 0.41 eV (46% of the mean size) in rev-vdW-DF2, 0.50 (55%) in r²SCAN+rVV10, 0.35 (39%) in optB88-vdW and 0.16 (18%) in RPBE. On average rev-vdW-DF2 put the 7 from the gas 0.56 eV (77%) too low, the 5 splittings on the surface 0.29 eV (31%) too low and the 3 recombinations 0.28 eV (22%) too high. In rev-vdW-DF2, 29 differences between them of over 0.2 eV (0.87 on average) were 58% off, and 86% had the right sign. So rev-vdW-DF2 missed our pass mark (0.2 eV and 25%, with differences under 50% off and 85% right in sign). RPBE met it. Trends between faces are barely tested. No measured case had a halogen, a precursor or a large ligand, or was on Mo or a silicide.", "In all 26 whole reactions that were checked against tabulated enthalpies (of metal halides, carbonyls and RuO₄), all four methods put the way from the gaseous precursor to the film too far uphill, by a mean 1.6 to 1.9 eV a molecule (47% to 57% of the mean size). Their spread doesn't show this error, and how it's shared among the steps is unknown.", "That check is of clean faces. Among spectators only two values were checked, water's binding among O on Ru and CO's barrier to burning among O on Rh (with 0.44 of a layer, against the measured 0.5), and the mean absolute error was 0.18 eV (20% of the mean size) in rev-vdW-DF2, 0.33 (37%) in r²SCAN+rVV10, 0.18 (21%) in optB88-vdW and 0.27 (30%) in RPBE. These are too few for a pass.", "A lower arrangement may exist. A fragment that is no step's reactant has seldom had such a start.", "Of 161 random states and tops on covered faces, a search twice as long from another seed found one lower by over 0.1 eV for 29 (18%), by 1.12 eV at most, and only a higher one for 25. It found one for 1 of the 2 that had none.", "In 14 random cases with no spin in the narrower cells, VASP's r²SCAN+rVV10 gave the saddles' heights over their two ends within 0.008 eV of this program's on average (1.0% of their mean size), and 0.04 eV at worst."], "outcome": "The top is a saddle that was converged on DFT's forces, with a negative curvature along its mode. DFT relaxations from its two sides gave the structures before and after it. Those could stop at 0.05 eV/Å, so either may be a shelf and no true minimum.", "top_above_the_reactants_eV": {"covered": {"rev-vdW-DF2": 1.57, "r²SCAN+rVV10": 1.63, "optB88-vdW": 1.61, "RPBE": 1.85, "range": "0.28 eV, 17% of their mean size (0.06 eV without RPBE)"}, "clean": {"r²SCAN+rVV10": -0.22, "optB88-vdW": -0.05, "RPBE": -0.09}}, "top_above_the_free_molecule_eV": {"covered": {"rev-vdW-DF2": 0.11, "r²SCAN+rVV10": 0.1, "optB88-vdW": -0.09, "RPBE": 1.52, "range": "1.61 eV, 354% of their mean size (0.20 eV without RPBE)", "signs": "differ"}, "clean": {"rev-vdW-DF2": -2.16, "r²SCAN+rVV10": -2.44, "optB88-vdW": -2.12, "RPBE": -0.92}}, "rise_of_the_top_from_the_clean_face_eV": {"r²SCAN+rVV10": 2.54, "optB88-vdW": 2.03, "RPBE": 2.44, "signs": "agree"}, "rates": {"about": "By transition-state theory, at kT/h over the highest in free energy of the top and the two sides, with no tunnelling, diffusion or count of equivalent paths. Where two fragments meet, a constant is per site, and is to be multiplied by both coverages. The adsorbate's atoms vibrate harmonically on a rigid slab, with imaginary modes and those under 50 cm⁻¹ raised to that, which understates the entropy of what is loosely bound. They leave out the layer's own vibrations and the entropy of its arrangements. The products apart have no energy here, so no rise to them is counted.", "°C": [200, 300, 400], "forward": {"rev-vdW-DF2_zero_point_change_to_the_top_eV": -0.01, "rev-vdW-DF2_prefactor_over_the_top_at_300_°C_per_s": "2.1e+12", "log10_rate_constant_per_s": {"rev-vdW-DF2": [-4.4, -1.5, 0.6], "r²SCAN+rVV10": [-5.0, -1.9, 0.2], "optB88-vdW": [-4.8, -1.8, 0.3], "RPBE": [-7.4, -3.9, -1.5], "range": [3.0, 2.4, 2.1], "range_without_RPBE": [0.6, 0.4, 0.4]}}, "from_the_gas": {"about": "Of an ideal gas that is trapped at every collision, and then either leaves or takes this step, on 15 sites a nm². It assumes a free way to where the path begins, which may be a ready hole in the layer, so the real chance may be orders of magnitude lower.", "collisions_per_site_and_s_at_10_Pa": [4000.0, 3600.0, 3400.0], "log10_chance_per_collision_if_the_way_in_is_free": {"rev-vdW-DF2": [-7.0, -6.6, -6.3], "r²SCAN+rVV10": [-6.9, -6.5, -6.2], "optB88-vdW": [-4.9, -4.8, -4.8], "RPBE": [-22.0, -19.0, -16.8], "range": [17.1, 14.2, 12.0], "range_without_RPBE": [2.1, 1.8, 1.5]}}}, "in_rev-vdW-DF2": {"apart": {"AlI3*": "no bond to the slab; Al to a spectator's C"}, "along_the_path": {"before": {"eV_against_the_top_on_the_structures_mesh": -0.35, "parting_Al1–I2_Å": 2.8, "bonded": "I to 2 Al and 1 Ni; Al to a spectator's C"}, "top": {"eV_against_the_top_on_the_structures_mesh": 0.0, "parting_Al1–I2_Å": 4.5, "bonded": "I to 2 Al; Al to a spectator's C (×2)"}, "after": {"eV_against_the_top_on_the_structures_mesh": -0.02, "parting_Al1–I2_Å": 5.07, "bonded": "I to 2 Al and 1 Ni; Al to a spectator's C (×2)"}}, "at_the_top": {"bonds_to_the_slab_Å": {"I2–Al(s)": [2.76, 3.02]}, "own_bonds_Å": {"Al1–I3": 2.5, "Al1–I4": 2.51}, "bader_charge_e": 0.06, "bader_charges_e": {"Al1": 2.02, "I2": -0.57, "I3": -0.69, "I4": -0.71}, "work_function_eV": {"the_layer_alone": 3.99, "with_it": 4.46}, "wavenumbers_cm-1": "17 22 27 35 46 51 64 100 112 155 375 420", "to_the_nearest_spectators_Å": ["Al1–C(l) 1.99", "Al1–C(l) 2.52", "Al1–H(l) 2.97", "I3–H(l) 3.12"], "structure_Å": "Al1 0.00 0.00 4.61; I2 -3.31 2.03 2.34; I3 -0.54 2.39 5.11; I4 -0.50 -1.54 6.53; Al(s) -4.14 1.19 -0.16; Al(s) -1.74 2.88 -0.11; C(l) 1.30 -0.78 3.32; C(l) 2.45 -0.09 4.03; H(l) -1.59 -0.85 2.25; H(l) 1.89 3.53 3.52"}}, "notes": ["AlI3* is bound differently on the clean face (Al to 2 Al and 1 Ni; I to 1 Al (×2); I to 1 Ni), so the two faces' values are of unlike states.", "Some of the clean face's values are from a cell of another width.", "On the clean face, the Al–I distance is already 3.45 Å in the minimum before the saddle, which is past what counts as a bond. ", "The two faces' tops are bound in unlike ways, so their difference includes a change of path.", "Where a top lies below the reactants or the products, the barrier is only the rise to the higher of those."], "doubts": ["The barrier to getting through the layer from the gas has no estimate here, and may be what limits this step.", "Some of these results are doubtful; see the notes after them."], "notes_on_the_results": {"doubts": ["In rev-vdW-DF2 1 of 5 starts of AlI3* didn't stay as they were. The lowest of those bonded to a spectator, or changed or pushed off one, 0.19 eV below the given state, which may be short-lived.", "On PET-MAD 12 of 56 starts of AlI3* broke up, so it may split where it reaches the slab, as most of those starts put it in a ready hole in the layer. Its state is only the lowest that stayed whole.", "On PET-MAD 35 of 112 starts of AlI3* on the clean face broke up, so it may split as it lands. Its state is only the lowest that stayed whole.", "On a rigid slab the saddle has no imaginary mode, so its lowest one is left out of the rates."]}, "run_times": ["a search for a fragment's layers with the learned potential PET-MAD (212 atoms): 7,617 s on 16 vCPUs (AMD EPYC).", "anneals by molecular dynamics, and relaxations with a learned potential, and not DFT (172 atoms): 111 s on one shared H100.", "relaxations with a learned potential, and not DFT (172 atoms): 2 s on one shared H100.", "rev-vdW-DF2 relaxation of a slab in our DFT code, 4 runs (172 atoms): 369 to 647 s each on 16 vCPUs (AMD EPYC).", "rev-vdW-DF2 single point on a slab in our DFT code, with a search for lower electronic states, 3 runs (172 to 176 atoms): 143 to 1,355 s each on 16 vCPUs (AMD EPYC, Intel Xeon).", "a search for a fragment's poses with the learned potential PET-MAD (116 atoms): 779 s on 16 vCPUs (AMD EPYC).", "a search for a step's saddles with the learned potential PET-MAD, 2 runs (116 to 176 atoms): 865 to 6,457 s each on 16 vCPUs (AMD EPYC).", "a search for a fragment's poses among spectators with the learned potential PET-MAD (176 atoms): 2,440 s on 16 vCPUs (Intel Xeon).", "rev-vdW-DF2 search for a saddle and its ends in our DFT code, with the learned potential PET-MAD choosing the steps (176 atoms): 1,034 s on 16 vCPUs (AMD EPYC).", "r²SCAN+rVV10 single point on a slab in our DFT code, with a search for lower electronic states, 2 runs (172 to 176 atoms): 277 to 580 s each on 16 vCPUs (AMD EPYC, Intel Xeon).", "optB88-vdW single point on a slab in our DFT code, with a search for lower electronic states, 2 runs (172 to 176 atoms): 95 to 362 s each on 16 vCPUs (AMD EPYC, Intel Xeon).", "RPBE single point on a slab in our DFT code, with a search for lower electronic states, 2 runs (172 to 176 atoms): 63 to 83 s each on 16 vCPUs (AMD EPYC).", "rev-vdW-DF2 force constants of an adsorbate by finite differences in our DFT code (176 atoms): 956 s on 16 vCPUs (Intel Xeon)."]}